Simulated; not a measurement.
{"formula": "Sr2CaZn3", "space_group": "P4/mmm", "property": "orbital make-up of the electronic states", "method": {"name": "r²SCAN, with Löwdin's projections of the states", "program": "our DFT code", "known_error": "In our tests on 61 crystals, our DFT code and VASP agreed within 0.05 eV on a centre and 1 point on a share nine times in ten, but another choice of orbitals often changes a share by 10 to 60% of itself, and typically moves a centre by 0.1 eV, or by 0.3 for an early metal's d and 0.7 for a metal's p."}, "notes": ["Our DFT code projects the states on free atoms' orbitals, made orthogonal by Löwdin's method, and our own script averages over energy, so counts and shares are approximate.", "A shell's centre is the mean energy of the middle 80% of its filled states, over all its element's atoms, and its marks are the means around their 10% and 90% points. Its count includes its share of the bonds, so a formally empty shell has one too.", "In our tests against measurement (in arXiv:1505.05245 and arXiv:2007.11150), r²SCAN put the d states of Zn and Cd 1.6 to 3.2 eV too high.", "Energies are from the Fermi level, and states are counted down to −17 eV. A shell may have gaps between its marks, so its centre is a mean and needn't be a level. Weight in a distant band can pull a mark far out, and the centre too.", "Densities of states are of both spins, and are converged to about 5%, except beside narrow peaks and in dips. Those at the Fermi level are averaged over about 0.1 eV, so beside a steep edge they take in its tail.", "The empty d shells of Sr and Ca are projected on for the shares, and not for the counts.", "The d shells of Sr and Ca are wide enough to take in part of the neighbours' states, so their weight at the Fermi level can be too high."], "caution": "Some of these results are doubtful; see the notes after them.", "structure": {"cell": {"a": 3.817, "c": 11.385}, "sites": [["Sr", "2g", 0, 0, 0.3266], ["Ca", "1a", 0, 0, 0], ["Zn", "1d", 0.5, 0.5, 0.5], ["Zn", "2h", 0.5, 0.5, 0.1453]], "relaxed_in": "r²SCAN", "starting_structure": "a calculated one from the Alexandria database"}, "values": {"filled_shells": {"Zn 3d": {"electrons_per_atom": 10.0, "centre_eV": -7.19, "lower_mark_eV": -7.3, "upper_mark_eV": -7.1}}, "states_at_the_fermi_level_per_eV_per_atom": 0.69, "mean_states_per_eV_per_atom_in_ranges_from_the_fermi_level": {"−1.5 to 0 eV": 0.59, "−0.3 to 0 eV": 0.67, "0 to 0.3 eV": 0.66, "0 to 1.5 eV": 0.55}, "shares_at_the_fermi_level_percent": {"Sr 4d": 38, "Ca 3d": 16, "the rest": 46}, "states_at_the_fermi_level_per_eV_per_atom_of_its_element": {"Sr 4d": 0.78, "Ca 3d": 0.65, "Zn 3d": 0.005}}, "ground_state": {"method": "r²SCAN", "program": "our DFT code", "energy_above_hull_meV_per_atom": 47, "magnetic_order": "none"}, "notes_on_the_results": {"notes": ["Within 1.5 eV of the Fermi level the density of states, per eV and atom and averaged over about 0.1 eV, is highest (0.98) at −0.50 eV. It stays above half of that from −0.88 to +1.23 eV. Within 1.5 eV of the Fermi level it is lowest (0.23) at the lower end of that range.", "The rest of the states lies in shells that aren't named, such as most elements' outer s, or in no orbital, as between the atoms. At the Fermi level it is so large that the named shells are a poor description. Most metals' empty p shells aren't projected on, so their neighbours' counts and shares take in part of that weight."]}, "run_times": {"this_property": ["Our DFT code, r²SCAN single point with density of states, 2 runs (6 atoms, 243 k-points, 1,734-point k-mesh for the density of states): 30 to 35 s each on 4 vCPUs (AMD EPYC).", "Of these, the runs added for the analysis of the shells (methods run: r²SCAN) used 2.0 vCPU-minutes.", "Of these, the runs added for the analysis of the Fermi level (methods run: r²SCAN) used 2.3 vCPU-minutes.", "A calculation may also rest on runs that weren't added for it."]}}